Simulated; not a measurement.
{"formula": "Zr2Pd3Zn", "space_group": "P4mm", "property": "plasma frequency and Fermi velocity", "method": {"name": "r²SCAN", "program": "The DFT code and BoltzTraP2 26.3.1", "known_error": "In our tests on 28 metals, its plasma frequencies missed the measured ones by 13% in the median and were mostly too high, most of all in the magnets Fe and FeSn, at 1.7 and 2.6 times the measured."}, "notes": ["BoltzTraP2 interpolated the bands from 192 irreducible k-points. The sums over the Fermi surface are at 300 K, without spin–orbit coupling. The plasma frequency is Drude's, unscreened. All electrons are taken to have one mean free path λ, which isn't calculated. Correlations that make electrons heavier are left out."], "structure": {"cell": {"a": 3.464, "c": 8.568}, "sites": [["Zr", "1a", 0, 0, 0], ["Zr", "1b", 0.5, 0.5, 0.485], ["Pd", "1a", 0, 0, 0.3316], ["Pd", "1a", 0, 0, 0.672], ["Pd", "1b", 0.5, 0.5, 0.1458], ["Zn", "1b", 0.5, 0.5, 0.8172]], "relaxed_in": "r²SCAN", "starting_structure": "a calculated one from the Open Quantum Materials Database"}, "values": {"plasma_frequency_eV": 3.53, "rms_fermi_velocity_1e5_m_per_s": 4.05, "resistivity_times_mean_free_path_1e-16_ohm_m2": 17.9, "lowest_plasma_frequency_eV": 2.87, "highest_plasma_frequency_eV": 3.82, "resistivity_times_mean_free_path_along_best_axis_1e-16_ohm_m2": 15.6, "resistivity_times_mean_free_path_along_worst_axis_1e-16_ohm_m2": 25.3}, "ground_state": {"method": "r²SCAN", "program": "dft", "energy_above_hull_meV_per_atom": 0, "magnetic_order": "none"}, "notes_on_the_results": {"notes": ["The plasma frequency is 3.82 eV in the ab plane and 2.87 along c, with a root mean square of 3.53. On their own k-mesh, these sums have 0.50 states per eV and atom at the Fermi level.", "The resistivity times λ is 15.6 × 10⁻¹⁶ Ω m² in the ab plane and 25.3 along c, with a harmonic mean of 17.9."]}, "run_times": {"this_property": ["r²SCAN single point with band energies, 3 runs (6 atoms, 432 k-points): from 17 s (bands at 84 k-points) to 39 s (bands at 320 k-points) on 4 vCPUs (AMD EPYC), summing to 84 s.", "BoltzTraP2, band interpolation and Boltzmann transport, 2 runs (6 atoms, 3 bands): 4 s (84 irreducible k-points) and 4 s (192 irreducible k-points) on 4 vCPUs (AMD EPYC).", "Together these used 6.1 vCPU-minutes."]}}